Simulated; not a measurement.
{"formula": "Y5Pd4Si6", "space_group": "Immm", "property": "surface energy and work function", "of": {"face": "(0 0 1)", "termination": "Y, with 2 Pd at 0.79 Å beneath it as cut"}, "method": {"name": "r²SCAN on a slab", "program": "dft", "known_error": "In our r²SCAN tests, work functions were 0.2 eV too low on average and up to 0.7 (37 faces of 16 crystals), and five elements' mean surface energies within 21% of measurement; compounds' are untested."}, "notes": ["The surface stress is rough: in our test on one face of a metal, it went from 0.8 to 1.9 N/m with the mesh and the thickness.", "The cut breaks 19.9 Y–Si (2.96 Å), 9.9 Pd–Si (2.72 Å), 9.9 Y–Pd (2.98 Å) and 5.0 Pd–Pd (3.13 Å) bonds per nm², for the two new faces together.", "The slab is bare and stoichiometric. A learned potential (PET-OMat) chose its cut and starting positions, from which r²SCAN relaxed it. A reconstruction may have been missed, and no other thickness was tried."], "values": {"surface_energy_J_per_m2": 1.64, "work_function_eV": 3.16, "tensile_surface_stress_averaged_over_directions_N_per_m": 2.4, "outer_atoms_move_out_from_slab_middle_A": {"Y": -0.03}}, "structure": {"cell": {"a": 4.176, "b": 9.643, "c": 14.01}, "sites": [["Y", "2a", 0, 0, 0], ["Y", "4h", 0, 0.1783, 0.5], ["Y", "4i", 0, 0, 0.276], ["Pd", "8l", 0, 0.2652, 0.1673], ["Si", "4j", 0.5, 0, 0.4143], ["Si", "8l", 0, 0.3747, 0.3463]], "relaxed_in": "r²SCAN", "starting_structure": "a guess, made by putting other elements into another crystal's structure, and relaxing or resizing it with learned potentials", "slab": {"atoms": 30, "thickness_A": 14.0, "surface_cell": {"a": 4.18, "b": 9.64, "gamma": 90.0}}}, "ground_state": {"method": "r²SCAN", "program": "dft", "energy_above_hull_meV_per_atom": 0, "magnetic_order": "none"}, "run_times": {"this_property": ["The learned potential PET-OMat, first guess at the structure, which DFT may not use (15 atoms): 9 s on 4 vCPUs (Intel Xeon).", "The learned potential PET-OMat, screening and relaxations of candidate slabs, 4 runs (at most 112 atoms): from 29 s (1 face) to 3.3 min (15 faces) on 16 vCPUs, summing to 5.9 min.", "r²SCAN relaxation in a fixed cell, 3 runs (cell with vacuum): from 30 s (30 atoms, 36 k-points, 5 steps) to 72 s (30 atoms, 45 k-points, 6 steps) on 16 vCPUs (AMD EPYC), summing to 2.5 min.", "r²SCAN single point, 6 runs: from 32 s (15 atoms, 780 k-points) to 66 s (75 atoms, 24 k-points, cell with vacuum) on 16 vCPUs (AMD EPYC), summing to 4.9 min.", "Together these used 3.5 vCPU-hours.", "These runs were for 3 cuts of its faces together."]}}